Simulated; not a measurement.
{"molecule": "CoF(CO)2", "what": "How dicarbonylfluorocobalt ionises, takes up an electron and breaks into ions, in the gas", "formula": "C2CoFO2", "ligands": {"CO": "carbonyl"}, "about": "Each species is calculated as one molecule in vacuum, in its lowest form found. Molecules are chosen to fill series, and some have never been made.", "series": ["The ions of MF(CO)2, in the gas", "The ions of Co(CO)2X, in the gas", "The ions of CoF(CO)ₙ, in the gas", "Ions by the loss of F from MF(CO)2, in the gas", "Ions by the loss of X from Co(CO)2X, in the gas", "Ions by the loss of F from CoF(CO)ₙ, in the gas", "Ions by the loss of CO from MF(CO)2, in the gas", "Ions by the loss of CO from Co(CO)2X, in the gas", "Ions by the loss of CO from CoF(CO)ₙ, in the gas"], "method": {"program": "PySCF 2.15.1, with density fitting. Our own code converges most of its orbitals, by direct minimisation, moves the atoms, and does some of its sums in a faster order.", "structures": "Relaxed in ωB97X-D3(BJ) and def2-TZVP (def2-SVP on C and H past 12 atoms), with core potentials beyond Kr, and with diffuse s and p functions for an anion. Differences of its forces gave the harmonic vibrations. Hirshfeld's charges and spins rest on spherical, spin-restricted Hartree–Fock atoms in their ground configurations, with fractional fillings.", "search": "A neutral's shapes, conformers and spins were searched with the learned potential OrbMol-v2, and then with DFT. Each ion was relaxed in its likely spins, first in def2-SVP, from the neutral's structure, from forms that the potential proposed and, with up to 8 atoms, from stretched and bent ones. It's the lowest form that any start reached, even if its bonds changed. Other isomers weren't searched for, and may lie lower.", "energies": "Differences of single points on those structures, with all electrons and scalar relativity (X2C), in x2c-TZVPPall with diffuse s, p and d functions (on H, x2c-TZVPall with a diffuse s). Each electronic state is the lowest found in ωB97X-D3(BJ), and the other methods start from it. Open shells are unrestricted, and so is a singlet where that was found to lower it. The main method is ωB97M-V, whose VV10 term is added after convergence, and B2GP-PLYP is a double hybrid. Each species has the spin that is lowest in ωB97M-V, unless all three other functionals put another lower. PBE0, and r²SCAN more so, tend to spread a hole or an extra electron too widely, which makes such ions too stable. An anion counts only if it holds its electron, in ωB97M-V and at its own structure, since the energy of one that doesn't depends on the basis.", "CCSD(T)": "On BHandHLYP's determinant of the same state, in x2c-QZVPPall with diffuse s to f functions (on H, x2c-TZVPPall with diffuse s and p). The empty orbitals are cut to the natural ones with fillings over about 10⁻⁴, and MP2 adds the rest. The valence is correlated, with the outer core of groups 1 to 12 and the filled d shell of groups 13 and 14. It isn't extrapolated to a complete basis.", "shared_terms": "Every method's value includes the same spin–orbit shift, from two-component X2C with Boettger's screening, in a split-valence basis, with 30% exact and 70% non-collinear Slater exchange, whose spin part is scaled where a transition metal's spin would otherwise change. In tests that scaling itself lowered a state by up to 0.14 eV (2% of an ionisation energy), and which states had it isn't recorded. The shift can also miss much of a degenerate level's lowering, which matters most in small radicals of heavy metals. Adiabatic values and thresholds are for 0 K, with the same unscaled zero-point energies. Vertical ones have none. An affinity is positive where the anion lies below the neutral.", "neutrals_whose_search_was_refined_in_PBE0-D3(BJ)_in_dft": ["CoF(CO)2", "Co(CO)2", "CO"]}, "checks_against_measurements": ["On 24 measured vertical ionisation energies of transition metals' compounds (d⁰ and d¹⁰ halides and oxides, metallocenes and two carbonyls), ωB97M-V is off by a mean of 0.22 eV (2.3%), which passes the limit of 5% that was set beforehand, as do its trends. It had no case like this one, so this counts as unchecked.", "On 23 measured adiabatic ionisation energies of transition metals' compounds (small oxides, carbonyls, Cp compounds and three monofluorides), ωB97M-V is off by a mean of 0.22 eV (2.9%), which passes the limit of 5% that was set beforehand, as do its trends. It had no case like this one, so this counts as unchecked.", "On 36 measured adiabatic electron affinities of transition metals' compounds (mostly oxides and carbonyls, with only two halides), ωB97M-V is off by a mean of 0.20 eV (9.8%), which passes the limit of 12% that was set beforehand, as do its trends. It had no case like this one, so this counts as unchecked.", "On 14 measured vertical detachment energies (two thirds of them of metal halides' closed-shell anions), ωB97M-V is off by a mean of 0.13 eV (2.7%), but that is too few to judge. It gave no value for 1 more. Its mean signed error is -2.0%, and its largest is 0.22 eV. Its differences between related molecules are 17% off, and 5 of the 5 that are clearly not zero have the right sign. The other methods' mean errors are PBE0-D3(BJ) 11.1% on 14, r²SCAN-D4 15.0% on 14, B2GP-PLYP-D3(BJ) 5.4% on 14, CCSD(T) 1.2% on 14.", "On 16 measured thresholds of dissociative ionisation (of halomethanes, three hydrides and three carbonyls), ωB97M-V is off by a mean of 0.25 eV (2.1%), which passes the limit of 3% that was set beforehand, as do its trends. It had no case like this one, so this counts as unchecked.", "Vertical affinities and the other thresholds have no check of their own."], "check_of_the_search": "120 of these molecules, of up to 25 atoms, were drawn at random and calculated again from other starts, with twice the search. Of 63 main-group ones, 59 kept their ionisation energies and adiabatic affinity within 0.05 eV (about 0.5% of an ionisation energy), and in 1 a value changed by over 0.2 eV or only one search found the ion. Of 57 with a transition metal, 54 kept their ionisation energies and adiabatic affinity within 0.05 eV (about 0.5% of an ionisation energy), and in none a value changed by over 0.2 eV or only one search found the ion.", "check_in_a_second_code": "Psi4 1.11 repeated ωB97M-V's single points for 56 small molecules drawn at random, from its own first guess and with no search for the electronic state. Of 99 adiabatic ionisation energies and affinities, 88 agree within 0.02 eV (about 0.2% of an ionisation energy, or 1% of an affinity), and 9 differ by over 0.1 eV. In 8 of those Psi4's total energies are the higher, as they would be if it stopped in a higher state. The median difference is 0.3 meV. ", "doubts": ["Some of these results are doubtful; see the notes after them."], "ionisation": {"vertical_ionisation_energy": {"eV": {"ωB97M-V": 9.03, "PBE0-D3(BJ)": 9.16, "r²SCAN-D4": 9.48, "B2GP-PLYP-D3(BJ)": 9.31, "CCSD(T)": 9.14}, "agreement": "They agree on its sign, and span 0.45 eV (5% of ωB97M-V's).", "of_which_eV": {"spin–orbit": 0.0}}, "adiabatic_ionisation_energy": {"eV": {"ωB97M-V": 8.29, "PBE0-D3(BJ)": 8.52, "r²SCAN-D4": 9.07, "B2GP-PLYP-D3(BJ)": 8.62, "CCSD(T)": 8.49}, "agreement": "They agree on its sign, and span 0.78 eV (9% of ωB97M-V's).", "of_which_eV": {"zero-point": 0.0, "spin–orbit": 0.0}}, "the_ion's_relaxation_from_the_neutral's_structure_in_ωB97M-V_eV": -0.75, "the_orbital_that_is_emptied_in_ωB97M-V": {"percent_on": {"Co 3d": 72, "C 2p": 9, "F 2p": 8, "O 2p": 7}, "rms_radius_Å": 1.3, "without_that_electron_it_is_a": "quartet"}}, "attachment": {"vertical_electron_affinity": {"eV": {"ωB97M-V": 1.13, "PBE0-D3(BJ)": 1.3, "r²SCAN-D4": 1.55, "B2GP-PLYP-D3(BJ)": 0.52, "CCSD(T)": 1.42}, "agreement": "They agree on its sign, and span 1.03 eV (91% of ωB97M-V's).", "of_which_eV": {"spin–orbit": 0.0}}, "adiabatic_electron_affinity": {"eV": {"ωB97M-V": 1.41, "PBE0-D3(BJ)": 1.63, "r²SCAN-D4": 2.06, "B2GP-PLYP-D3(BJ)": 1.57, "CCSD(T)": 1.91}, "agreement": "They agree on its sign, and span 0.65 eV (46% of ωB97M-V's).", "of_which_eV": {"zero-point": 0.0, "spin–orbit": 0.0}}, "anion's_vertical_detachment_energy": {"eV": {"ωB97M-V": 1.76, "PBE0-D3(BJ)": 1.89, "r²SCAN-D4": 2.16, "B2GP-PLYP-D3(BJ)": 1.67, "CCSD(T)": 2.06}, "agreement": "They agree on its sign, and span 0.49 eV (28% of ωB97M-V's).", "of_which_eV": {"spin–orbit": 0.0}}, "the_ion's_relaxation_from_the_neutral's_structure_in_ωB97M-V_eV": -0.28, "the_extra_electron's_orbital_in_the_relaxed_anion_in_ωB97M-V": {"percent_on": {"Co 3d": 87, "Co 4s": 11}, "rms_radius_Å": 1.0, "without_that_electron_it_is_a": "triplet"}}, "breaking": {"a_threshold_is": "The least energy that an electron has to bring, for two parts at rest in their lowest forms. An ion can appear later than that, since no barrier or rate of breaking is calculated, and attachment happens only at the molecule's resonances, which aren't calculated either. A negative threshold means that the step gives out energy. To break a bond into neutrals or an ion pair, an electron usually has to excite the molecule first, which can take several eV more than the energy given. Only the breaks that are listed were calculated, and another, such as one within a ligand or the loss of H2 or HX, may need less.", "breaks": [{"parts": [{"species": "Co(CO)2", "name": "dicarbonylcobalt", "spins": {"Co(CO)2": "doublet", "Co(CO)2⁺": "triplet", "Co(CO)2⁻": "singlet"}, "in_ωB97M-V_eV": {"adiabatic ionisation energy": 6.65, "adiabatic electron affinity": 0.69}}, {"species": "F", "name": "fluorine atom", "spins": {"F": "doublet", "F⁺": "triplet", "F⁻": "singlet"}, "in_ωB97M-V_eV": {"adiabatic ionisation energy": 17.43, "adiabatic electron affinity": 3.34}}], "thresholds": [{"bond dissociation energy at 0 K": "CoF(CO)2 → Co(CO)2 + F", "eV": {"ωB97M-V": 4.69, "PBE0-D3(BJ)": 4.59, "r²SCAN-D4": 4.71, "B2GP-PLYP-D3(BJ)": 3.55, "CCSD(T)": 4.49}, "agreement": "They agree on its sign, and span 1.16 eV (25% of ωB97M-V's).", "of_which_eV": {"zero-point": -0.04, "spin–orbit": -0.01}}, {"dissociative ionisation": "e⁻ + CoF(CO)2 → Co(CO)2⁺ + F + 2 e⁻", "eV": {"ωB97M-V": 11.35, "PBE0-D3(BJ)": 11.45, "r²SCAN-D4": 12.04, "B2GP-PLYP-D3(BJ)": 11.3, "CCSD(T)": 11.64}, "agreement": "They agree on its sign, and span 0.74 eV (7% of ωB97M-V's).", "of_which_eV": {"zero-point": -0.03, "spin–orbit": -0.01}, "dissociation_energy_of_CoF(CO)2⁺_into_these_in_ωB97M-V_eV": 3.06}, {"dissociative ionisation": "e⁻ + CoF(CO)2 → Co(CO)2 + F⁺ + 2 e⁻", "eV": {"ωB97M-V": 22.12, "PBE0-D3(BJ)": 22.02, "r²SCAN-D4": 22.23, "B2GP-PLYP-D3(BJ)": 20.92, "CCSD(T)": 21.82}, "agreement": "They agree on its sign, and span 1.31 eV (6% of ωB97M-V's).", "of_which_eV": {"zero-point": -0.04, "spin–orbit": -0.01}, "dissociation_energy_of_CoF(CO)2⁺_into_these_in_ωB97M-V_eV": 13.84}, {"dissociative attachment": "e⁻ + CoF(CO)2 → Co(CO)2⁻ + F", "eV": {"ωB97M-V": 4.0, "PBE0-D3(BJ)": 3.72, "r²SCAN-D4": 3.67, "B2GP-PLYP-D3(BJ)": 4.01, "CCSD(T)": 3.87}, "agreement": "They agree on its sign, and span 0.34 eV (8% of ωB97M-V's).", "of_which_eV": {"zero-point": -0.06, "spin–orbit": -0.01}, "dissociation_energy_of_CoF(CO)2⁻_into_these_in_ωB97M-V_eV": 5.41}, {"dissociative attachment": "e⁻ + CoF(CO)2 → Co(CO)2 + F⁻", "eV": {"ωB97M-V": 1.36, "PBE0-D3(BJ)": 1.37, "r²SCAN-D4": 1.42, "B2GP-PLYP-D3(BJ)": 0.2, "CCSD(T)": 1.15}, "agreement": "They agree on its sign, and span 1.22 eV (90% of ωB97M-V's).", "of_which_eV": {"zero-point": -0.04, "spin–orbit": -0.01}, "dissociation_energy_of_CoF(CO)2⁻_into_these_in_ωB97M-V_eV": 2.76}, {"ion pair": "e⁻ + CoF(CO)2 → Co(CO)2⁺ + F⁻ + e⁻", "eV": {"ωB97M-V": 8.01, "PBE0-D3(BJ)": 8.23, "r²SCAN-D4": 8.76, "B2GP-PLYP-D3(BJ)": 7.95, "CCSD(T)": 8.3}, "agreement": "They agree on its sign, and span 0.81 eV (10% of ωB97M-V's).", "of_which_eV": {"zero-point": -0.03, "spin–orbit": 0.0}}]}, {"parts": [{"species": "CoF(CO)", "name": "carbonylfluorocobalt", "spins": {"CoF(CO)": "triplet", "CoF(CO)⁺": "quartet", "CoF(CO)⁻": "doublet"}, "in_ωB97M-V_eV": {"adiabatic ionisation energy": 8.69, "adiabatic electron affinity": 1.43}}, {"species": "CO", "name": "carbon monoxide", "spins": {"CO": "singlet", "CO⁺": "doublet"}, "in_ωB97M-V_eV": {"adiabatic ionisation energy": 14.21}, "notes": ["No form of CO⁻ was found that holds its electron and lies less than 1 eV above CO, in ωB97X-D3(BJ) and without zero-point energy."]}], "thresholds": [{"bond dissociation energy at 0 K": "CoF(CO)2 → CoF(CO) + CO", "eV": {"ωB97M-V": 0.76, "PBE0-D3(BJ)": 0.92, "r²SCAN-D4": 1.18, "B2GP-PLYP-D3(BJ)": 0.58, "CCSD(T)": 0.86}, "agreement": "They agree on its sign, and span 0.60 eV (79% of ωB97M-V's).", "of_which_eV": {"zero-point": -0.05, "spin–orbit": -0.01}}, {"dissociative ionisation": "e⁻ + CoF(CO)2 → CoF(CO)⁺ + CO + 2 e⁻", "eV": {"ωB97M-V": 9.45, "PBE0-D3(BJ)": 9.78, "r²SCAN-D4": 10.51, "B2GP-PLYP-D3(BJ)": 9.81, "CCSD(T)": 9.7}, "agreement": "They agree on its sign, and span 1.06 eV (11% of ωB97M-V's).", "of_which_eV": {"zero-point": -0.06, "spin–orbit": -0.01}, "dissociation_energy_of_CoF(CO)2⁺_into_these_in_ωB97M-V_eV": 1.16}, {"dissociative ionisation": "e⁻ + CoF(CO)2 → CoF(CO) + CO⁺ + 2 e⁻", "eV": {"ωB97M-V": 14.97, "PBE0-D3(BJ)": 14.9, "r²SCAN-D4": 15.01, "B2GP-PLYP-D3(BJ)": 14.61, "CCSD(T)": 14.86}, "agreement": "They agree on its sign, and span 0.40 eV (3% of ωB97M-V's).", "of_which_eV": {"zero-point": -0.05, "spin–orbit": -0.01}, "dissociation_energy_of_CoF(CO)2⁺_into_these_in_ωB97M-V_eV": 6.69}, {"dissociative attachment": "e⁻ + CoF(CO)2 → CoF(CO)⁻ + CO", "eV": {"ωB97M-V": -0.67, "PBE0-D3(BJ)": -0.52, "r²SCAN-D4": -0.58, "B2GP-PLYP-D3(BJ)": -0.25, "CCSD(T)": -0.88}, "agreement": "They agree on its sign, and span 0.63 eV (94% of ωB97M-V's).", "of_which_eV": {"zero-point": -0.05, "spin–orbit": -0.01}, "dissociation_energy_of_CoF(CO)2⁻_into_these_in_ωB97M-V_eV": 0.74}, {"ion pair": "e⁻ + CoF(CO)2 → CoF(CO)⁻ + CO⁺ + e⁻", "eV": {"ωB97M-V": 13.55, "PBE0-D3(BJ)": 13.46, "r²SCAN-D4": 13.26, "B2GP-PLYP-D3(BJ)": 13.77, "CCSD(T)": 13.12}, "agreement": "They agree on its sign, and span 0.65 eV (5% of ωB97M-V's).", "of_which_eV": {"zero-point": -0.05, "spin–orbit": -0.01}}]}], "notes": ["In ωB97M-V the lowest dissociative ionisation here is e⁻ + CoF(CO)2 → CoF(CO)⁺ + CO + 2 e⁻, at 9.45 eV. It's the lowest in the other methods too.", "In ωB97M-V the lowest dissociative attachment here is e⁻ + CoF(CO)2 → CoF(CO)⁻ + CO, at -0.67 eV. It's the lowest in the other methods too."]}, "structures": [{"species": "CoF(CO)2", "spin": "triplet", "⟨S²⟩_in_ωB97M-V": 2.05, "spins_relaxed": ["singlet", "triplet"], "in_ωB97X-D3(BJ)": {"parts": [{"part": "Co", "count": 1, "Hirshfeld_charge_e": 0.26, "Hirshfeld_spin": 1.97}, {"part": "F", "count": 1, "distances_Å": {"Co–F": 1.797}, "Hirshfeld_charge_e": -0.37, "Hirshfeld_spin": 0.09}, {"part": "CO", "count": 2, "distances_Å": {"Co–C": 1.884}, "Hirshfeld_charge_e": 0.05, "Hirshfeld_spin": -0.03}], "angles_degrees": {"C–Co–C": [100], "C–Co–F": [130]}, "zero_point_energy_eV": 0.458, "harmonic_wavenumbers_cm⁻¹": "62 71 82 272 307 350 377 378 477 629 2163 2224", "atoms_Å": "Co 0.000 0.000 0.000; F -0.594 0.418 -1.644; C -0.896 0.012 1.657; O -1.448 0.023 2.644; C 1.704 -0.576 0.561; O 2.731 -0.923 0.881"}}, {"species": "CoF(CO)2⁺", "spin": "quartet", "⟨S²⟩_in_ωB97M-V": 3.76, "spins_relaxed": ["doublet", "quartet"], "starts_relaxed": {"by the learned potential": 36, "by DFT": 15}, "in_ωB97X-D3(BJ)": {"parts": [{"part": "Co", "count": 1, "Hirshfeld_charge_e": 0.64, "Hirshfeld_spin": 2.66}, {"part": "F", "count": 1, "distances_Å": {"Co–F": 1.716}, "Hirshfeld_charge_e": -0.24, "Hirshfeld_spin": 0.24}, {"part": "CO", "count": 2, "distances_Å": {"Co–C": 2.085}, "Hirshfeld_charge_e": 0.3, "Hirshfeld_spin": 0.05}], "angles_degrees": {"C–Co–C": [114], "C–Co–F": [116, 117]}, "zero_point_energy_eV": 0.459, "harmonic_wavenumbers_cm⁻¹": "54 66 91 264 264 285 300 309 322 733 2358 2363", "atoms_Å": "Co 0.000 0.000 0.000; F -0.404 0.954 -1.368; C -1.109 0.344 1.732; O -1.730 0.592 2.621; C 2.026 -0.354 0.346; O 3.122 -0.490 0.480"}}, {"species": "CoF(CO)2⁻", "spin": "doublet", "⟨S²⟩_in_ωB97M-V": 1.12, "spins_relaxed": ["doublet", "quartet"], "starts_relaxed": {"by the learned potential": 36, "by DFT": 9}, "in_ωB97X-D3(BJ)": {"parts": [{"part": "Co", "count": 1, "Hirshfeld_charge_e": -0.07, "Hirshfeld_spin": 1.3}, {"part": "F", "count": 1, "distances_Å": {"Co–F": 1.843}, "Hirshfeld_charge_e": -0.43, "Hirshfeld_spin": 0.08}, {"part": "CO", "count": 2, "distances_Å": {"Co–C": 1.762}, "Hirshfeld_charge_e": -0.25, "Hirshfeld_spin": -0.19}], "angles_degrees": {"C–Co–C": [95], "C–Co–F": [133]}, "zero_point_energy_eV": 0.455, "harmonic_wavenumbers_cm⁻¹": "82 85 103 273 354 420 438 510 560 583 1902 2022", "atoms_Å": "Co 0.000 0.000 0.000; F -0.666 0.543 -1.631; C -0.718 -0.146 1.603; O -1.105 -0.275 2.692; C 1.590 -0.564 0.509; O 2.602 -0.947 0.934"}}], "notes_on_the_results": {"doubts": ["ωB97M-V is 0.51 eV from CCSD(T) for the adiabatic electron affinity (and over 0.35 eV for 1 threshold), so the main value is unsure.", "CCSD(T) is unsure, since its triples move it by 0.79 eV for e⁻ + CoF(CO)2 → CoF(CO)⁺ + CO + 2 e⁻ (and over 0.6 eV for the adiabatic ionisation energy).", "The double hybrid lies 1.16 eV outside the other functionals' range for e⁻ + CoF(CO)2 → Co(CO)2 + F⁻ (and over 0.6 eV for the vertical electron affinity and 2 more thresholds). Either side may be wrong, as where one determinant describes a species badly.", "In the reference determinant of B2GP-PLYP-D3(BJ), CoF(CO)2 is a mixture of spins (⟨S²⟩ is 2.24, against 2.00 for a pure triplet), which makes B2GP-PLYP-D3(BJ) less sure.", "In ωB97M-V, CoF(CO)2⁻ is a mixture of spins (⟨S²⟩ is 1.12, against 0.75 for a pure doublet), and no energy is corrected for that.", "In the reference determinant of B2GP-PLYP-D3(BJ), Co(CO)2 is a mixture of spins (⟨S²⟩ is 0.92, against 0.75 for a pure doublet), which makes B2GP-PLYP-D3(BJ) less sure.", "The methods disagree on the spin of Co(CO)2⁻: the triplet is lower in B2GP-PLYP-D3(BJ), by up to 0.11 eV. The relaxed Co(CO)2⁻ is taken as the singlet in every method.", "In ωB97M-V, Co(CO)2⁻ is a mixture of spins (⟨S²⟩ is 1.20, against 0.00 for a pure singlet), and no energy is corrected for that.", "In ωB97M-V, CoF(CO)⁻ is a mixture of spins (⟨S²⟩ is 1.01, against 0.75 for a pure doublet), and no energy is corrected for that.", "In ωB97M-V, CoF(CO)2⁻ at the neutral's structure is a mixture of spins (⟨S²⟩ is 1.37, against 0.75 for a pure doublet), and no energy is corrected for that.", "In the reference determinant of B2GP-PLYP-D3(BJ), CoF(CO)2 at the anion's structure is a mixture of spins (⟨S²⟩ is 2.20, against 2.00 for a pure triplet), which makes B2GP-PLYP-D3(BJ) less sure."]}, "run_times": ["ωB97X-D3(BJ) relaxations of a neutral species, with its vibrations, and its single points in four functionals and with spin–orbit coupling, and its ions at that structure, its Hartree–Fock orbitals and its dipole in small fields, in PySCF, 5 runs (1 to 6 atoms): 14 to 1,418 s each on 4 vCPUs (AMD EPYC).", "CCSD(T) in a quadruple-zeta basis, in PySCF, 18 runs (4 to 6 atoms): 191 to 2,185 s each on 16 vCPUs (AMD EPYC, Intel Xeon).", "search over the ions' shapes, conformers and spins, with the learned potential OrbMol-v2, 3 runs (4 to 6 atoms): 20 to 31 s each on 4 vCPUs (AMD EPYC).", "ωB97X-D3(BJ) relaxations of a cation, with its vibrations, and its single points in four functionals and with spin–orbit coupling, in PySCF, 5 runs (1 to 6 atoms): 10 to 1,848 s each on 4 vCPUs (AMD EPYC).", "ωB97X-D3(BJ) relaxations of an anion, with its vibrations, and its single points in four functionals and with spin–orbit coupling, in PySCF, 4 runs (1 to 6 atoms): 13 to 2,101 s each on 4 vCPUs (AMD EPYC).", "CCSD(T) in a quadruple-zeta basis, in PySCF, 5 runs (1 to 2 atoms): 7 to 11 s each on 4 vCPUs (AMD EPYC).", "search over shapes, conformers and spins, with the learned potential OrbMol-v2 (4 atoms): 20 s on 4 vCPUs (AMD EPYC).", "ωB97X-D3(BJ) relaxations of an anion, in PySCF (2 atoms): 14 s on 4 vCPUs (AMD EPYC)."]}